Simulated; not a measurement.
{"formula": "MgTe", "space_group": "P4_2/mnm", "property": "relaxed structure and formation energy", "method": {"name": "r²SCAN+rVV10", "program": "our DFT code", "known_error": "On compounds with a large volume per atom in our tests, it missed measured formation enthalpies by 0.06 eV per atom and volumes by 1.7% on average. Its competing phases and elements may have used any of our builds. Put on one zero, their energies agreed within 0.13 meV per atom in nine of ten, but about one magnetic run in fifty ended in another state."}, "notes": ["A learned potential took the relaxation's first steps, and DFT finished it. No distortion of lower symmetry was looked for, except any that an order of spins or orbitals brings, so the crystal may be unstable against one.", "The values with spin–orbit coupling rest on a further run, with no atom moved. All the others leave it out.", "The hull is built from a list of measured and predicted phases of these elements, in the same method. Most of those were relaxed by a learned potential and then loosely by DFT, which in a few left the potential's cell as it was.", "The formation energy is relative to hcp Mg and trigonal Te.", "The gap in r²SCAN+rVV10 is typically 20 to 30% too narrow, by our tests.", "With spin–orbit coupling a gap in r²SCAN+rVV10 is usually too narrow, so it needn't be nearer the real one than the gap without."], "values": {"formation_energy_eV_per_atom": -0.991, "energy_above_hull_meV_per_atom": 38, "cohesive_energy_eV_per_atom": 3.15, "band_gap_eV": 3.06, "gap_is_direct": true, "least_direct_gap_eV": 3.06, "density_g_per_cm3": 3.63, "volume_Å3_per_atom": 34.76, "magnetic_order": "none", "formation_energy_with_spin_orbit_eV_per_atom": -0.982, "band_gap_with_spin_orbit_eV": 2.87, "least_direct_gap_with_spin_orbit_eV": 2.87, "dimensions_of_bonding": 3, "is_polar": false, "nearest_neighbours_Å": {"Mg–Te": 2.77}, "neighbours": {"Mg": "4 Te (2 at 2.77 and 2 at 2.81 Å) [MgTe₄ tetrahedron, angles 97 to 114°]", "Te": "4 Mg (2 at 2.77 and 2 at 2.81 Å)"}, "shortest_distances_of_other_pairs_Å": {"Mg–Mg": 3.71}, "lowest_mixture_of_other_formulas": [{"formula": "MgTe2", "space_group": "Pa-3", "share_of_atoms": 0.75, "formation_energy_eV_per_atom": -0.716, "structure_is_from": "the Materials Project"}, {"formula": "Mg", "share_of_atoms": 0.25}], "energy_above_that_mixture_meV_per_atom": -455}, "measured": ["Measured on MgTe (phase not stated): band gap 3.49 eV.", "Measured on MgTe (F-43m): band gap 3.6 eV.", "Measured on MgTe (F-43m): band gap 3.5 eV (quoted in the Experimental column of Table 1).", "Measured on MgTe (phase not stated): cohesive energy 2.86 eV per atom (heats of formation).", "Measured on MgTe (phase not stated): cohesive energy 571 kJ/mol (heats of formation).", "Measured on MgTe (wurtzite, P63mc): density 3.85 g/cm³.", "Measured on MgTe (wurtzite, P63mc): density 3.86 g/cm³ (calculated (X-ray) density).", "Measured on MgTe (phase not stated): density 3.86 g/cm³ (hexagonal).", "Measured on MgTe (P63mc): formation enthalpy -208 kJ/mol (powder, tabulated experimental enthalpy).", "Measured on MgTe (wurtzite (B4), P63mc): formation enthalpy -208 kJ/mol (298 K).", "Measured on MgTe (wurtzite (B4), P63mc): formation enthalpy -208 kJ/mol, or -1.08 eV/atom (298 K).", "Measured on MgTe (P63mc): volume 32.42 Å³/atom (diffraction).", "Measured on MgTe (P63mc): volume 33.00 Å³/atom (diffraction)."], "structure": {"cell": {"a": 7.739, "c": 4.643}, "sites": [["Mg", "4f", 0.1694, 0.1694, 0], ["Te", "4g", 0.1925, 0.8075, 0]], "relaxed_in": "r²SCAN+rVV10", "before_relaxation": {"source": "a calculated one from the Alexandria database", "space_group": "P4_2/mnm", "cell": {"a": 7.856, "c": 4.673}, "sites": [["Mg", "4f", 0.1705, 0.1705, 0], ["Te", "4g", 0.1902, 0.8098, 0]]}}, "repeats": [{"of": "relaxation and ground state", "report": ["VASP relaxed MgTe again in r²SCAN+rVV10, from our DFT code's structure but with its own starting spins, with VASP's own PAW files and energies of the elements. Our DFT code's values are in brackets.", "It has space group P4_2/mnm, with a = 7.751 Å (7.739 Å), c = 4.636 Å (4.643 Å), and no atom shifted by more than 0.009 Å within the cell.", "Formation energy: −0.991 eV per atom (−0.991).", "Volume: 34.82 Å³ per atom (34.76).", "Gap: 3.05 eV (3.06)."], "run_times": {"this_calculation": ["The learned potential PET-OMat, finite-difference Hessian to precondition DFT's relaxation (8 atoms): 10 s on 4 vCPUs (AMD EPYC)."]}}], "notes_on_the_results": {"notes": ["Through its 4 Te, Mg shares an edge with 1 Mg, and corners with 10 Mg (Mg–Te–Mg 114°).", "The crystal lies 38 meV per atom above another structure of this formula, a measured one (COD 1538744) in space group P6_3mc. That structure has a formation energy of −1.029 eV per atom and 33.2 Å³ per atom, and is listed with 4 atoms in its primitive cell. On its own mesh of k-points, that structure's gap is 3.2 eV in r²SCAN+rVV10.", "No moments survive from a start with parallel spins.", "The band gap is direct, at Γ."]}, "run_times": {"relaxation_and_ground_state": ["The learned potential PET-MAD, first guess at the structure, which DFT may not use (8 atoms): 13 s on 4 vCPUs (AMD EPYC).", "Our DFT code, r²SCAN+rVV10 single point, 3 runs (8 atoms): from 7 s (24 k-points) to 12 s (128 k-points) on 4 vCPUs (AMD EPYC), summing to 30 s.", "Our DFT code, r²SCAN+rVV10 relaxation (8 atoms, 45 k-points, 5 steps): 13 s on 4 vCPUs (AMD EPYC).", "Our DFT code, r²SCAN+rVV10 single point with band energies, 2 runs (8 atoms, 45 k-points): 8 s (bands at 4 k-points) and 15 s (bands at 47 k-points) on 4 vCPUs (AMD EPYC).", "Our DFT code, r²SCAN+rVV10+SOC single point with band energies, 2 runs (8 atoms, 24 k-points): 7 s (with a search for the band edges over many further k-points) and 10 s (bands at 10 k-points) on 16 vCPUs (AMD EPYC).", "Together these used 9.8 vCPU-minutes."]}}